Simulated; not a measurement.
{"formula": "Ba2AlNbO6", "space_group": "Fm-3m", "property": "point defect", "of": {"defect": "Si on Al's site"}, "method": {"name": "DD-RSH-CAM supercell at one k-point, with the atoms held where r²SCAN left them after a search in PBEsol, and corrected for its size", "program": "VASP 6.6.1, with our DFT code for the band gap and the permittivities, and pydefect 0.10.1 for the correction", "known_error": "Seventeen donors' levels were 0.19 eV from measured ones on average, but the six deeper than 0.1 eV were 0.4 off and the worst 1.7."}, "notes": ["Charges from +1 to −1 were calculated, in a supercell of 60 atoms whose images lie 9.8 Å apart. There, at one mean-value k-point, away from Γ, VASP relaxed ten defect structures with PBEsol, and then, with r²SCAN, the best at each charge that the defect held. A relaxation stops, often at its first step in the second functional, once it is predicted to gain under 4 meV more in the first or 8 meV in the second, and that gain is counted. One that runs out of steps may have up to 50 meV left. The size correction (after Kumagai and Oba) uses a static permittivity of 28.", "Only the nearest neighbours are listed, so longer bonds may be left out.", "The remaining notes are on the crystal's structure and ground state.", "In a wide-gap oxide of Ti, V, Nb, Ta, Mo or W, the gap in r²SCAN is typically 0 to 15% below the measured edge of absorption, by our tests."], "caution": "Some of these results are doubtful; see the notes after them.", "values": {"host_band_gap_eV": 5.56, "stable_charges": [1, 0], "further_charges_may_be_stable": true, "transition_levels": [{"charges": "+1/0", "above_valence_band_eV": 4.42, "below_conduction_band_eV": 1.14}]}, "structure": {"cell": {"a": 7.976}, "sites": [["Ba", "8c", 0.25, 0.25, 0.25], ["Al", "4a", 0, 0, 0], ["Nb", "4b", 0.5, 0.5, 0.5], ["O", "24e", 0.2476, 0, 0]], "relaxed_in": "r²SCAN", "starting_structure": "a calculated one from the Alexandria database"}, "ground_state": {"method": "r²SCAN", "program": "our DFT code", "energy_above_hull_meV_per_atom": 10, "magnetic_order": "none"}, "notes_on_the_results": {"notes": ["VASP then ran DD-RSH-CAM on two of the defect's structures and on the perfect cell, with the atoms held. Those are the states that were stable in r²SCAN or might become so, and the hybrid hasn't tested any other charge. The valence-band top is the perfect cell's highest level, moved by r²SCAN's step from its k-point to the true top, and the gap of 5.6 eV is DD-RSH-CAM's by our DFT code. DD-RSH-CAM's share of exact exchange falls from 100% at short range to 22% at long range, which is the inverse of the crystal's electronic permittivity, and is half way between at 0.3 Å. Where a band edge is made of d levels whose shell isn't full, DD-RSH-CAM's gap can be far too wide: by 1 to 3 eV in the monoxides from MnO to NiO (Liu et al., 2020, J. Phys.: Condens. Matter 32, 015502). In our tests it is 0.7 eV too wide in TiO₂, whose shell is empty, and in LiCoO₂, whose cobalt has no moment, it is 6.5 eV where HSE06 gives 4.2.", "As the Fermi level rises through the gap, the defect's charge goes from +1 to 0. (+1/0) lies 4.42 eV above the valence-band top and 1.14 eV below the conduction-band bottom. No negative state was found to be stable in the gap (but no starting structure put a second electron into the first one's distortion).", "Counting from the valence-band top, the study from r²SCAN's energies, in HSE06's gap of 4.5 eV, has (+1/0) at 3.87 eV. That puts (+1/0) 0.62 eV below HSE06's conduction-band bottom. That study's energy at a charge of 0 isn't plain r²SCAN's, whose self-interaction tends to spread a carrier. The trapped electron's energy is taken from its orbital, as calculated in the same structure without that carrier.", "At a charge of +1, it has 6 O at 1.86 Å, where Al had 6 O at 1.97 Å. At a charge of 0, with one unpaired electron and 83% of the atoms' spin on one Nb, it has 6 O at 1.77 to 1.89 Å, where Al had 6 O at 1.97 Å.", "At a charge of 0, DD-RSH-CAM leaves a force of 0.8 eV/Å, net of any in the perfect cell, on an atom, so that state might gain up to some tenths of an eV by relaxing. With self-interaction taken out, the study in r²SCAN traps an electron 0.62 eV from the conduction-band bottom, at a charge of 0. Methods can differ by half an eV or more on such a carrier, even on one structure.", "At a charge of −1 the extra electrons spread widely from each of the search's usual starting structures that settled in PBEsol, whose conduction band lies too low. So four distorted starting structures were relaxed again at a k-point where that band lies 0.05 eV higher. None gave a settled structure with those electrons localised in the gap. A DX centre isn't ruled out."]}, "run_times": {"this_property": ["Our DFT code, r²SCAN DFPT permittivity and Born charges with their ground state (10 atoms, 4×4×4 k-mesh, further k-points of its own for the field's response): 14 s on 4 vCPUs (AMD EPYC).", "Our DFT code, RPA@r²SCAN dielectric matrix at one q-point with its ground state (10 atoms, 4 k-points, 1,139 empty bands, 150 eV screening cutoff): 5 s on 16 vCPUs (AMD EPYC).", "Our DFT code, DD-RSH-CAM single point (10 atoms, 4×4×4 k-mesh): 16 s on 16 vCPUs (Intel Xeon).", "Our DFT code, r²SCAN single point (10 atoms, 4×4×4 k-mesh): 4 s on 4 vCPUs (AMD EPYC).", "Our DFT code, HSE06 single point (10 atoms, 4×4×4 k-mesh): 10 s on 16 vCPUs (AMD EPYC).", "Our DFT code, r²SCAN single point with band energies (10 atoms, 5×5×5 k-mesh, bands at 4 k-points): 6 s on 4 vCPUs (AMD EPYC).", "Our DFT code, r²SCAN DFPT Γ-point phonons, permittivity and Born charges with their ground state (10 atoms, 4×4×4 k-mesh, further k-points of its own for the field's response): 22 s on 4 vCPUs (AMD EPYC).", "pydefect, finite-size charge corrections, 17 runs: 2 to 3 s each on 4 vCPUs, summing to 35 s.", "Its runs, timed or not, include those on the perfect crystal, and the semilocal search for the defect's structures."]}}